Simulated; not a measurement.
{"formula": "HfTiO4", "space_group": "I4_1/a", "property": "refractive index and optical absorption", "method": {"name": "r²SCAN by independent particles, moved to HSE06's gap, without excitons, local fields, phonons or spin–orbit coupling", "program": "dft", "known_error": "In our tests on 54 crystals with direct gaps over 1.2 eV, it missed the refractive index measured below the gap by 3% on average, while Abbe numbers were about a quarter too high, and absorption near the edge was often only half the measured."}, "notes": ["The onsets share the error of HSE06's gap. In our tests on 35 oxides of early transition metals to which it gave over 4 eV, HSE06's gap was always wider than the measured one, mostly an edge of absorption, by 1.0 eV on average.", "Coordinates of k are in the reciprocal axes of the conventional cell.", "The remaining notes are on the crystal's structure and ground state.", "In a wide-gap oxide of Ti, V, Nb, Ta, Mo or W, the gap in r²SCAN is typically 0 to 15% below the measured edge of absorption, by our tests."], "values": {"refractive_index_at_long_wavelengths": 2.2, "electronic_permittivity": 4.85, "refractive_index_at_589_nm": 2.25, "refractive_index_at_589_nm_by_polarisation": {"across c": 2.31, "along c": 2.14}, "birefringence_at_long_wavelengths": 0.15, "birefringence_at_589_nm": 0.165, "abbe_number": 34, "onset_of_direct_absorption_at_1_per_μm_eV": 5.12, "onset_above_band_gap_eV": 0.16, "onset_of_direct_absorption_at_10_per_μm_eV": 5.39, "direct_absorption_at_589_nm_per_μm": 0, "efficiency_of_an_ideal_solar_cell_0.5_μm_thick_by_direct_absorption_percent": 0.0}, "measured": ["Measured on HfTiO4 (orthorhombic, Pbcn): refractive index 2.08 (film, at 550 nm, as deposited, XPS Hf:Ti 0.48:0.52).", "Measured on HfTiO4 (orthorhombic, Pbcn): refractive index 2.2 (film, at 550 nm, annealed, XPS Hf:Ti 0.38:0.62)."], "structure": {"origin_choice": 2, "cell": {"a": 4.944, "c": 10.421}, "sites": [["Hf", "4a", 0, 0.25, 0.125], ["Ti", "4b", 0, 0.25, 0.625], ["O", "16f", 0.1862, 0.0172, 0.2885]], "relaxed_in": "r²SCAN", "starting_structure": "a calculated one from the Alexandria database"}, "ground_state": {"method": "r²SCAN", "program": "dft", "energy_above_hull_meV_per_atom": 19, "magnetic_order": "none"}, "notes_on_the_results": {"notes": ["Every transition is moved up by 1.28 eV, which makes the least direct gap 5.11 eV, as in HSE06. The band gap in HSE06 is 4.97 eV, and without phonons nothing is absorbed between the two.", "The transition across r²SCAN's least direct gap, at a point near k = (0, 0, 0.88), is weak: its Kane energy 2|p|²/m is 0.41 eV, as a mean over polarisations (0.61 across c and 0.00 along c). That is summed over the 2 transitions within about 0.03 eV of the lowest. The first transition at that point whose mean Kane energy is 1 eV or more lies 0.83 eV higher.", "Some polarisation reaches 1 per μm at 5.12 eV, and at 5.33 eV all of them do, a spread of 0.22 eV. By axis, it is first reached at 5.12 eV across c and 5.33 eV along c.", "Up to 12 eV, the mean ε₂, smoothed, has peaks of 8.7 at 8.0 eV and 5.4 at 10.2 eV."]}, "run_times": {"this_property": ["HSE06 single point with band energies (12 atoms, 4×4×4 k-mesh, bands at 3 k-points): 16 s on 16 vCPUs (AMD EPYC).", "r²SCAN single point with independent-particle optics, 2 runs (12 atoms, 128 k-points): 10 s (1 k-point for the optics, 40 empty bands) and 2.6 min (51 empty bands) on 4 vCPUs (AMD EPYC).", "Together these used 15 vCPU-minutes."]}}